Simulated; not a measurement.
{"formula": "YB2", "space_group": "P6/mmm", "property": "relaxed structure and ground state", "method": {"name": "rev-vdW-DF2", "program": "VASP 6.6.1", "in_general": "The crystal is relaxed with density functional theory in VASP, a plane-wave PAW code, using rev-vdW-DF2, a nonlocal van der Waals functional, with spin. DFT starts from a learned potential's guess (PET-MAD or PET-OMat) where that lies near the starting structure, and from the starting structure too where the guess goes far. A few collinear magnetic orders are tried wherever a moment survives, and the relaxation keeps the starting symmetry unless such an order lowers it. All this is at 0 K, for perfectly ordered crystals, without zero-point energy, spin–orbit coupling or a Hubbard U. VASP gives the energies, forces and stresses, and our own optimiser moves the atoms and the cell, with the stress corrected for the finite cutoff."}, "structure": {"cell": {"a": 3.286, "c": 3.85}, "sites": [["Y", "1a", 0, 0, 0], ["B", "2d", "1/3", "2/3", 0.5]], "relaxed_in": "rev-vdW-DF2", "starting_structure": "a measured one from the Crystallography Open Database", "before_relaxation": {"space_group": "P6/mmm", "cell": {"a": 3.304, "c": 3.846}, "sites": [["Y", "1a", 0, 0, 0], ["B", "2d", "1/3", "2/3", 0.5]]}}, "values": {"volume_Å3_per_atom": 12.0, "density_g_per_cm3": 5.1, "formation_energy_eV_per_atom": -0.634, "band_gap_eV": 0.0, "magnetic_order": "none"}, "measured": ["Measured at an unlisted temperature: a = 3.304 Å and c = 3.846 Å (High Temperatures-High Pressures 22, 453, 1990; COD 1510853). The relaxed volume is 1.0% smaller."], "notes_on_the_results": {"notes": ["Relaxed YB₂: space group P6/mmm, 3 atoms in the primitive cell, 12.00 Å³ per atom, 5.10 g/cm³", "Neighbours: Y has 12 B at 2.70 Å and 6 Y at 3.29 Å. B has 3 B at 1.90 Å and 6 Y at 2.70 Å.", "Formation energy: −0.634 eV per atom, from hcp Y (space group P6_3/mmc) and α-rhombohedral B (space group R-3m).", "Magnetism: no moments. No lower state came from starting with parallel spins.", "Band gap (rev-vdW-DF2): none, so it is a metal. The density of states at the Fermi level, averaged over about 0.1 eV, is 0.32 per eV per atom."]}, "run_times": {"this_calculation": ["VASP, rev-vdW-DF2 single point, 3 runs (3 atoms, light settings): from 15 s (800 k-points) to 29 s (800 k-points, spin-polarised) on 16 vCPUs (AMD EPYC), summing to 72 s.", "The learned potential PET-OMat, finite-difference Hessian to precondition DFT's relaxation, 2 runs (3 atoms): 8 to 10 s each on 4 vCPUs (Intel Xeon).", "VASP, rev-vdW-DF2 relaxation, 2 runs (3 atoms, 3 steps): 49 s (648 k-points) and 72 s (3,584 k-points) on 16 vCPUs (AMD EPYC).", "VASP, rev-vdW-DF2 single point with band energies (3 atoms, 1,440 k-points, bands at 248 k-points): 26 s on 16 vCPUs (AMD EPYC).", "Together these used 60 vCPU-minutes."]}}